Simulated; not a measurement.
{"formula": "Na2PtO3", "space_group": "C2/c", "property": "Bader charges", "method": {"name": "r²SCAN, with Bader's analysis of the density", "program": "our DFT code", "known_error": "In our tests on over 100 crystals, our DFT code's and VASP's mean charges of an element differed by 0.01 e in the median, and by about 0.3 e at most, in perchlorates, where our DFT code's match a calculation with all the electrons."}, "notes": ["A Bader charge is not an oxidation state: in a salt it's usually smaller, and in an alloy it also counts how the atoms share the space.", "Our own script averages the atoms' charges, and gives any maximum of the density on a bond between two like atoms of a non-metal or metalloid to those atoms.", "The values leave out spin–orbit coupling.", "The remaining notes are on the crystal's structure and ground state.", "A real form can lie above another if it is made at high pressure or temperature. DFT can also misrank two forms, as r²SCAN puts rutile above anatase, and hcp Co above bcc.", "In our tests on compounds of Rh, Ir, Pd, Pt or Au with oxygen or a halogen, the gap in r²SCAN was typically 30 to 50% narrower than HSE06's, which may itself be too wide."], "structure": {"cell": {"a": 5.432, "b": 9.411, "c": 10.655, "beta": 99.92}, "sites": [["Na", "4c", 0.25, 0.25, 0], ["Na", "4e", 0, 0.5848, 0.25], ["Na", "8f", 0.239, 0.4202, 0.4999], ["Pt", "4e", 0, 0.2506, 0.25], ["Pt", "4e", 0, 0.9176, 0.25], ["O", "8f", 0.1037, 0.0843, 0.1454], ["O", "8f", 0.1451, 0.2354, 0.6453], ["O", "8f", 0.1449, 0.4043, 0.1455]], "relaxed_in": "r²SCAN", "starting_structure": "a measured one from the Crystallography Open Database"}, "values": {"mean_charges_e": {"Na": 0.87, "Pt": 1.5, "O": -1.08}, "mean_basin_volumes_Å3": {"Na": 7.5, "Pt": 13.2, "O": 13.0}}, "ground_state": {"method": "r²SCAN", "program": "our DFT code", "energy_above_hull_meV_per_atom": 6, "magnetic_order": "none"}, "notes_on_the_results": {"notes": ["The remaining notes are on the crystal's structure and ground state.", "The crystal lies 6 meV per atom above another structure of this formula, a measured one (COD 1539411) in space group Fddd."]}, "run_times": {"this_property": ["Our DFT code, r²SCAN single point with Bader charges (24 atoms, 144 k-points): 12 s on 16 vCPUs (AMD EPYC)."]}}